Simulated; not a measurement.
{"material": "amorphous Fe₇₂B₂₃Al₅", "nominal_atomic_percent": {"Al": 5.0, "B": 23.0, "Fe": 72.0}, "how_its_cells_were_made": "The learned potential PET-OMat-S 1.0 cooled 4 melts of about 100 atoms (starting temperature 2300 to 2600 K) at 64 to 73 K/ps, with its pressure corrected to DFT's, to 45% of their starting temperature, and then to 300 K in a few ps. VASP, in r²SCAN at one k-point, with collinear spin from a ferromagnetic start, then relaxed each glass's atoms and volume at 0 K. So fast a quench leaves more disorder than a real glass has, and the composition may really crystallise or unmix.", "cell": "Number 4 of 4. One cell's values scatter about the glass's.", "atoms_in_the_cell": {"Al": 5, "B": 23, "Fe": 72}, "structure": {"method": "A learned potential's quench, relaxed in r²SCAN by VASP.", "cubic_cell_side_angstrom": 10.135, "positions_angstrom": {"Al": [[2.73, 4.25, 3.35], [6.6, 4.05, 5.13], [0.95, 8.25, 3.58], [5.88, 6.52, 2.18], [5.12, 7.77, 8.4]], "B": [[0.15, 9.46, 6.84], [9.8, 0.74, 9.56], [0.2, 5.42, 8.47], [6.43, 9.96, 5.35], [2.22, 6.21, 0.82], [7.51, 0.13, 2.25], [8.57, 2.96, 3.11], [3.34, 9.14, 9.38], [0.8, 2.24, 5.83], [1.01, 0.25, 0.49], [0.07, 4.04, 9.67], [0.4, 6.28, 5.2], [6.39, 4.38, 8.7], [7.39, 8.57, 5.64], [2.45, 10.09, 4.24], [3.47, 0.97, 3.09], [6.95, 8.68, 9.32], [7.93, 5.79, 0.93], [5.05, 1.74, 0.46], [3.99, 2.02, 6.15], [7.85, 1.26, 7.85], [3.27, 4.59, 7.67], [0.25, 8.3, 9.8]], "Fe": [[6.69, 8.67, 1.32], [8.89, 5.42, 6.44], [2.48, 2.06, 4.6], [10.0, 1.29, 7.44], [8.29, 8.96, 3.72], [4.47, 0.27, 5.08], [7.33, 4.58, 2.73], [7.36, 6.63, 4.77], [9.18, 4.86, 4.07], [3.11, 0.55, 0.66], [2.16, 0.52, 6.43], [2.0, 4.75, 9.23], [9.49, 9.29, 1.45], [3.71, 6.52, 6.81], [8.37, 5.2, 9.02], [4.78, 2.39, 4.1], [4.14, 7.56, 0.53], [6.22, 5.7, 7.05], [6.96, 1.44, 3.96], [1.57, 3.78, 1.15], [8.64, 2.63, 9.43], [3.74, 4.25, 5.63], [0.55, 2.92, 3.3], [1.54, 8.04, 6.28], [9.95, 1.89, 1.16], [2.36, 2.87, 7.19], [8.9, 2.62, 5.28], [0.23, 6.18, 0.29], [9.19, 4.23, 1.4], [1.43, 9.66, 8.66], [5.24, 9.84, 9.86], [7.7, 0.41, 0.08], [8.48, 7.62, 10.11], [5.08, 4.38, 3.02], [5.0, 3.45, 7.44], [8.82, 6.92, 2.48], [0.91, 5.78, 2.67], [7.61, 7.53, 7.52], [7.65, 3.41, 7.34], [3.58, 9.14, 2.61], [0.41, 0.3, 4.9], [7.21, 2.24, 1.61], [3.76, 3.07, 9.59], [5.86, 8.61, 3.68], [3.91, 5.02, 1.05], [6.4, 9.83, 7.57], [0.02, 3.6, 7.54], [1.55, 5.61, 6.97], [6.23, 2.03, 8.98], [10.06, 7.39, 7.98], [3.91, 1.05, 8.24], [1.31, 2.13, 9.34], [4.52, 5.46, 8.98], [2.37, 6.24, 4.75], [9.33, 7.95, 5.63], [4.95, 6.15, 4.6], [5.39, 0.59, 2.14], [1.41, 0.59, 2.51], [6.43, 6.47, 9.8], [1.8, 8.41, 1.02], [3.55, 9.01, 7.27], [8.39, 0.26, 5.98], [3.44, 8.28, 4.82], [6.32, 4.21, 0.58], [3.77, 2.59, 1.83], [3.3, 6.79, 2.65], [5.5, 8.03, 6.04], [8.89, 9.42, 8.46], [1.06, 4.2, 5.22], [2.24, 7.3, 8.93], [6.16, 1.72, 6.3], [9.12, 0.97, 3.22]]}}, "density": {"method": "The volume that VASP's r²SCAN gave after the learned potential's quench.", "known_error": "Against 31 measured amorphous metals it was 3% high on average, and its root-mean-square error in a change was 9%.", "g_per_cm3": 7.02}}